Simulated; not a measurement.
{"title": "On amorphous HfO₂ with 6.7 F per nm², one Hf atom takes 4 I in exchange for the surface's halide", "sort": "ligand exchange", "process": "A model of a step in thermal atomic layer etching. Materials and reagents are varied systematically, so this pair needn't be a known or workable etch.", "surface": "amorphous HfO₂ with 6.7 F per nm². The reacting atom is one of the top Hf atoms, chosen for its bonds to F. As prepared it has 5 F and 1 O as neighbours, of which 1 F is terminal. But the starting surface here is a rebuilt form that a search found, 0.21 eV below the prepared one in r²SCAN+rVV10, in which the Hf atom has 5 F and 1 O as neighbours. An O and an F beside that atom have traded sites.", "notation": "Each energy is that of its equation's right side less the left, so it's negative where energy is released. What isn't in square brackets is a gas.", "series": [{"series": "On fluorides and fluorinated surfaces, a metal atom takes 4 I in exchange for the surface's halide", "what_changes": "the surface", "here": "amorphous HfO₂ with 6.7 F per nm²"}, {"series": "On surfaces of HfO₂ that end in a halide, a metal atom takes 4 I in exchange for the surface's halide", "what_changes": "the face or the site", "here": "amorphous HfO₂ with 6.7 F per nm²"}, {"series": "On amorphous HfO₂ with 6.7 F per nm², one Hf atom takes 4 of an anionic ligand in exchange for the surface's halide", "what_changes": "the ligand", "here": "I"}, {"series": "On amorphous HfO₂ with 6.7 F per nm², one Hf atom takes one I after another", "what_changes": "their number", "here": 4}, {"series": "On fluorides and fluorinated surfaces, a metal atom takes as many I as its valence", "what_changes": "the surface", "here": "amorphous HfO₂ with 6.7 F per nm²"}], "method": {"slab": "The slab was cut from a glass that the learned potential PET-MAD-S 1.6 quenched from the melt, and that r²SCAN+rVV10 relaxed to zero stress. Its lower part is held, and carries three split water molecules. That potential placed the water, and annealed the slab, and r²SCAN+rVV10 then chose among several forms. The top's F atoms took the places of the hydroxyls from four split water molecules. For this record DFT relaxed all but the 49 held atoms of the slab's 97 (Hf₂₈H₆O₅₅F₈), in a periodic cell of 11.05 by 10.82 Å at 92° (1.19 nm²) that is 32.5 Å high.", "dft": "Plane-wave PAW DFT in our DFT code, with a cutoff of 570 eV (around which the plane waves fade out), the Γ point alone, Gaussian smearing of 0.02 eV and a dipole correction. Each gas is one molecule in a box, at the same cutoff. Structures were converged on r²SCAN+rVV10's own forces, to 0.03 eV/Å unless a doubt says otherwise, by our optimiser, in which a learned potential only chooses the next point. Each energy is then a single point with a search for lower electronic states, magnetic ones included. The values in HSE06-D3(BJ), rev-vdW-DF2, RPBE and ωB97M-V are such single points on r²SCAN+rVV10's structures, and not those methods' own minima or saddles. RPBE has no dispersion term, so can put a state that dispersion binds, as it does a large adsorbed molecule, far too high.", "search": "Each changed surface was searched with the potential PET-MAD-S 1.6, learned from r²SCAN without spin, with D3(BJ) added, in 432 to 528 relaxations from random starts, short hot dynamics, ligands placed anew and hops of anions. Only forms in which every ligand is whole and bonded to the reacting atom, and no other metal atom has moved by over 1.6 Å, were counted. Those counts include a deeper search, from new starts and with more moves of anions, for the surface with 3 I on its Hf atom and 3 F fewer, the surface with 4 I on its Hf atom and 4 F fewer and the surface without its Hf atom and 4 F. The vacancy was also searched without the limit on moves, which gained 0.1 eV at most. More starts were then made from these states' forms and their relatives' (with other ligands, or more or fewer, on this slab or a like one), and most were first relaxed and ranked with a second learned potential. Such a start led DFT to the given form of [the starting surface] and [the surface with 3 I on its Hf atom and 3 F fewer]. This record's counts and times leave out that ranking, and the starts that weren't kept. Molecules' shapes and spins were searched with the learned potential OrbMol-v2. DFT relaxed the lowest one or few of each, and its own lowest is given. A lower form may exist."}, "known_errors": ["This sort missed our check against the temperatures at which chlorosilanes and TiCl₄ begin to etch fluoride powders, which tests only an order. Over 17 cases, the energy of an atom's whole removal from one flat face in r²SCAN+rVV10 put 28 of 38 like pairs (74%) in the measured order, where the mark was 75% and chance gives 50%. Those cases rest on seven slabs, and no other ligand or sort of surface was tested.", "A search with twice the effort and another seed led DFT to a form of one of the changed surfaces over 0.1 eV lower in 11 of 46 repeated cases (by up to 1.33 eV). Those repeats were made without any deeper search. On halides, slabs with 1.5 to 2.1 times the atoms changed 12 cases' energies by 0.076 eV on average (2.1% of their mean size), and by at most 0.22. VASP, on the same structures and where it found the same total moments, changed 26 cases' energies by 0.035 eV on average (1.3% of their mean size), and by at most 0.18. A finer k-mesh changed 24 cases' energies by 0.007 eV on average (0.2% of their mean size), and by at most 0.08.", "With two or more ligands on the atom, one search alone can miss a far lower form. ", "Molecules and crystals passed our check of the changes between like cases, against measured or tabulated enthalpies, which include the vibrations that these energies lack. r²SCAN+rVV10's mean errors, with their shares of the enthalpies' mean size, were 0.17 eV (5%) for 19 sublimations of halides, 0.10 eV (9%) for 13 gaseous dimers and adducts, 0.31 eV (33%) for 9 gas reactions that each exchange two to four F for Cl (half of it from InF₃ alone) and 0.33 eV (35%) for 4 reactions that form gaseous acetylacetonates. In the first two groups its values mostly lie above the enthalpies. On r²SCAN+rVV10's structures the four shares were 4, 8, 50 and 52% in HSE06-D3(BJ); 11, 10, 39 and 46% in rev-vdW-DF2; 43, 42, 41 and 53% in RPBE; 4, 5, 35 and 24% in ωB97M-V.", "Energies are electronic ones, extrapolated to no smearing, with no zero-point, thermal or entropy terms and no spin–orbit coupling. They hold for this slab and coverage, and the slab's size wasn't varied for this case.", "These are differences between minima. No barrier was calculated, nor any decomposition of the ligands, and each gas is the one written molecule, though some would condense or form larger ones."], "doubts": ["This is one patch of 1.2 nm² of one glass, whose sites differ from each other and from other patches'."], "values": [{"quantity": "energy to take up the last ligand from its acid", "definition": "[the surface with 3 I on its Hf atom and 3 F fewer] + HI → [the surface with 4 I on its Hf atom and 4 F fewer] + HF", "eV": {"r²SCAN+rVV10": 0.71, "HSE06-D3(BJ)": 0.37, "rev-vdW-DF2": 0.76, "RPBE": 1.37, "ωB97M-V": 0.5}, "agreement": "The 4 methods with dispersion agree on the sign, and span 0.39 eV, or 55% of r²SCAN+rVV10's value. RPBE, without dispersion, has the same sign as r²SCAN+rVV10."}, {"quantity": "energy for the atom to leave with its ligands", "definition": "[the surface with 4 I on its Hf atom and 4 F fewer] → [the surface without its Hf atom and 4 F] + HfI₄", "eV": {"r²SCAN+rVV10": 4.05, "HSE06-D3(BJ)": 4.51, "rev-vdW-DF2": 3.23, "RPBE": 0.79, "ωB97M-V": 4.54}, "agreement": "The 4 methods with dispersion agree on the sign, and span 1.31 eV, or 32% of r²SCAN+rVV10's value. RPBE, without dispersion, has the same sign as r²SCAN+rVV10."}, {"quantity": "energy for the atom to leave as its plain halide", "definition": "[the starting surface] → [the surface without its Hf atom and 4 F] + HfF₄", "eV": {"r²SCAN+rVV10": 4.53, "HSE06-D3(BJ)": 4.27, "rev-vdW-DF2": 3.63, "RPBE": 1.97, "ωB97M-V": 4.66}, "agreement": "The 4 methods with dispersion agree on the sign, and span 1.03 eV, or 23% of r²SCAN+rVV10's value. RPBE, without dispersion, has the same sign as r²SCAN+rVV10."}, {"quantity": "energy of the whole removal from this site", "definition": "[the starting surface] + 4 HI → [the surface without its Hf atom and 4 F] + HfI₄ + 4 HF", "eV": {"r²SCAN+rVV10": 5.84, "HSE06-D3(BJ)": 5.09, "rev-vdW-DF2": 5.06, "RPBE": 3.45, "ωB97M-V": 6.03}, "agreement": "The 4 methods with dispersion agree on the sign, and span 0.97 eV, or 17% of r²SCAN+rVV10's value. RPBE, without dispersion, has the same sign as r²SCAN+rVV10."}, {"quantity": "energy to take up the last ligand from another reagent", "definition": "[the surface with 3 I on its Hf atom and 3 F fewer] + SiI₄ → [the surface with 4 I on its Hf atom and 4 F fewer] + SiFI₃", "eV": {"r²SCAN+rVV10": 0.13, "HSE06-D3(BJ)": 0.0, "rev-vdW-DF2": 0.26, "RPBE": 0.89, "ωB97M-V": -0.08}, "agreement": "The 4 methods with dispersion disagree on the sign, and span 0.34 eV, at least twice the size of r²SCAN+rVV10's value. RPBE, without dispersion, has the same sign as r²SCAN+rVV10."}, {"quantity": "energy of the whole removal from this site by that reagent", "definition": "[the starting surface] + 4 SiI₄ → [the surface without its Hf atom and 4 F] + HfI₄ + 4 SiFI₃", "eV": {"r²SCAN+rVV10": 3.55, "HSE06-D3(BJ)": 3.6, "rev-vdW-DF2": 3.06, "RPBE": 1.52, "ωB97M-V": 3.72}, "agreement": "The 4 methods with dispersion agree on the sign, and span 0.66 eV, or 19% of r²SCAN+rVV10's value. RPBE, without dispersion, has the same sign as r²SCAN+rVV10."}], "notes": ["In the search for the surface with 3 I on its Hf atom and 3 F fewer, the learned potential met a form 0.27 eV below the given one, in which a ligand was no longer bonded to the reacting atom, and which DFT didn't calculate. That form was passed over, so the state may be metastable.", "In the search for the surface with 4 I on its Hf atom and 4 F fewer, the learned potential met a form 0.57 eV below its own lowest, in which a ligand was no longer bonded to the reacting atom, and which DFT didn't calculate. That form was passed over, so the state may be metastable.", "With 4 I, 1 of the surface's own O has changed site. That state's energy includes this, on which the methods can differ much.", "Around the vacancy, 1 of the surface's own O has changed site. That state's energy includes this, on which the methods can differ much."], "states": {"about": "All of these are r²SCAN+rVV10's, unless a key names another method. An atom's number is its place in the cell, and a bonded neighbour is any atom within about 1.3 times the sum of the covalent radii. A slab's gap and edges are those of the whole thin slab at its k-points, surface states and underside included, so they aren't the material's own. Where a molecule has no bound empty level, its LUMO is a state of its box. The dipole is the whole cell's, and is positive where its positive end is on top. Numbers differ from state to state. Positions are those of the reacting atom, its ligands and their bonded neighbours, or of the atoms around a vacancy, with the vacuum along +z.", "each": [{"state": "the starting surface", "formula": "Hf₂₈H₆O₅₅F₈", "other_starts_relaxed_by_dft_lie_higher_by_eV": [0.21], "bonded_neighbours_Å": {"Hf55": "F97 1.88, F72 2.07, F94 2.12, F96 2.16, F95 2.20, O81 1.94"}, "bonds_that_tie_it_to_the_surface_Å": {"Hf55": [1.94, 2.07, 2.12, 2.16, 2.2]}, "bader_charges_e": {"Hf55": 2.83}, "gap_eV": {"r²SCAN+rVV10": 4.42, "HSE06-D3(BJ)": 5.53}, "band_edges_from_the_vacuum_eV": {"r²SCAN+rVV10": {"highest_filled": -7.47, "lowest_empty": -3.05}, "HSE06-D3(BJ)": {"highest_filled": -8.19, "lowest_empty": -2.66}}, "dipole_e_Å": -0.63, "positions_Å": "Hf55 4.42 5.08 17.03; F72 5.22 3.18 17.17; O81 6.02 6.02 16.47; F94 3.00 6.65 17.15; F95 2.74 3.65 16.98; F96 3.51 5.46 15.11; F97 4.49 5.29 18.90"}, {"state": "the surface with 3 I on its Hf atom and 3 F fewer", "formula": "Hf₂₈H₆O₅₅I₃F₅", "other_starts_relaxed_by_dft_lie_higher_by_eV": [0.38, 0.38, 0.42, 0.44], "bonded_neighbours_Å": {"Hf55": "O81 1.89, F72 2.01, F94 2.13, I97 2.72, I95 2.91, I96 3.23"}, "bonds_that_tie_it_to_the_surface_Å": {"Hf55": [1.89, 2.01, 2.13]}, "ligands'_bonds_to_metal_atoms_Å": ["I: I95–Hf55 2.91, I95–Hf84 2.95", "I: I96–Hf55 3.23, I96–Hf74 3.22, I96–Hf79 2.96", "I: I97–Hf55 2.72"], "rise_from_its_starting_place_Å": 0.35, "bader_charges_e": {"Hf55": 2.51, "I95": -0.57, "I96": -0.59, "I97": -0.55, "sum over the ligands": -1.71}, "gap_eV": {"r²SCAN+rVV10": 3.98, "HSE06-D3(BJ)": 4.76}, "dipole_e_Å": -0.61}, {"state": "the surface with 4 I on its Hf atom and 4 F fewer", "formula": "Hf₂₈H₆O₅₅I₄F₄", "other_starts_relaxed_by_dft_lie_higher_by_eV": [0.37, 0.37, 0.41], "bonded_neighbours_Å": {"Hf55": "O81 1.95, F70 2.08, F72 2.10, I97 2.80, I95 3.03, I94 3.05, I96 3.13"}, "bonds_that_tie_it_to_the_surface_Å": {"Hf55": [1.95, 2.08, 2.1]}, "ligands'_bonds_to_metal_atoms_Å": ["I: I94–Hf55 3.05, I94–Hf71 2.92", "I: I95–Hf55 3.03, I95–Hf84 2.90", "I: I96–Hf55 3.13, I96–Hf74 3.38, I96–Hf79 2.92", "I: I97–Hf55 2.80"], "rise_from_its_starting_place_Å": 0.25, "bader_charges_e": {"Hf55": 2.48, "I94": -0.56, "I95": -0.56, "I96": -0.56, "I97": -0.61, "sum over the ligands": -2.29}, "gap_eV": {"r²SCAN+rVV10": 3.25, "HSE06-D3(BJ)": 4.04}, "band_edges_from_the_vacuum_eV": {"r²SCAN+rVV10": {"highest_filled": -6.64, "lowest_empty": -3.38}, "HSE06-D3(BJ)": {"highest_filled": -7.03, "lowest_empty": -2.99}}, "dipole_e_Å": -0.83, "positions_Å": "Hf55 4.50 5.14 17.28; F70 6.35 5.21 16.33; Hf71 7.46 6.61 15.28; F72 5.27 3.20 17.08; Hf74 4.73 1.51 15.94; Hf79 1.83 3.22 15.11; O81 3.46 5.50 15.66; Hf84 1.90 6.84 15.48; I94 5.61 7.97 17.08; I95 2.24 6.85 18.36; I96 2.40 2.92 17.95; I97 5.44 5.06 19.92"}, {"state": "HI", "formula": "HI", "bonded_neighbours_Å": {"H1": "I2 1.61"}, "bader_charges_e": {"H1": -0.06, "I2": 0.06}}, {"state": "HF", "formula": "HF", "bonded_neighbours_Å": {"H1": "F2 0.92"}, "bader_charges_e": {"H1": 0.72, "F2": -0.72}}, {"state": "the surface without its Hf atom and 4 F", "formula": "Hf₂₇H₆O₅₅F₄", "other_starts_relaxed_by_dft_lie_higher_by_eV": [0.21, 0.35, 0.42], "bonded_neighbours_Å": {"F92": "Hf82 1.91", "Hf82": "F92 1.91, O81 1.96, O67 1.99, O76 2.11, O54 2.18", "Hf77": "O23 2.00, O51 2.01, O73 2.07, O76 2.15, O53 2.24, O64 2.26", "Hf72": "O23 1.98, O57 1.99, O51 2.07, O65 2.08, F80 2.23, F75 2.34", "Hf70": "F69 1.89, O55 2.01, O78 2.05, O60 2.07, O66 2.11", "Hf24": "O44 2.00, O64 2.01, O25 2.02, O51 2.08, O10 2.11, O79 2.23", "O79": "Hf48 1.99, Hf38 2.20, Hf24 2.23", "Hf38": "O34 1.99, O29 2.05, O10 2.09, O55 2.13, O79 2.20, O83 2.29, O44 2.34"}, "gap_eV": {"r²SCAN+rVV10": 4.35, "HSE06-D3(BJ)": 5.45}, "dipole_e_Å": -0.44, "positions_Å": "Hf24 4.00 3.95 12.77; Hf38 6.21 5.76 11.69; Hf70 7.59 6.55 15.21; Hf72 4.60 1.57 15.97; Hf77 2.01 3.12 15.26; O79 4.14 6.14 12.36; Hf82 1.89 7.03 15.51; F92 3.17 6.84 16.91"}, {"state": "HfI₄", "formula": "HfI₄", "bonded_neighbours_Å": {"Hf1": "I3 2.66, I4 2.66, I2 2.66, I5 2.66"}, "bader_charges_e": {"Hf1": 2.0, "I2": -0.5, "I3": -0.5, "I4": -0.5, "I5": -0.5}, "homo_lumo_gap_eV": {"r²SCAN+rVV10": 3.94, "HSE06-D3(BJ)": 4.58}, "positions_Å": "Hf1 8.46 7.67 7.66; I2 9.87 6.03 6.10; I3 6.13 6.53 8.25; I4 9.81 8.14 9.90; I5 8.03 9.96 6.37"}, {"state": "HfF₄", "formula": "HfF₄", "bonded_neighbours_Å": {"Hf1": "F5 1.89, F2 1.89, F4 1.89, F3 1.89"}, "bader_charges_e": {"Hf1": 2.78, "F5": -0.69}}, {"state": "SiI₄", "formula": "SiI₄", "bonded_neighbours_Å": {"Si1": "I5 2.44, I3 2.44, I2 2.44, I4 2.44"}, "bader_charges_e": {"Si1": 2.04, "I5": -0.51}}, {"state": "SiFI₃", "formula": "SiI₃F", "bonded_neighbours_Å": {"Si1": "F2 1.58, I5 2.42, I3 2.42, I4 2.42"}, "bader_charges_e": {"Si1": 2.5, "F2": -0.87, "I5": -0.54}}]}, "run_times": ["r²SCAN+rVV10 relaxation in our DFT code, with the learned potential PET-MAD choosing the steps, 21 runs (92 to 97 atoms): 44 to 288 s each on 16 vCPUs (AMD EPYC, AMD EPYC 9755, Intel Xeon).", "r²SCAN+rVV10 single point in our DFT code, with a search for lower electronic states, 21 runs (92 to 97 atoms): 86 to 397 s each on 16 vCPUs (AMD EPYC, AMD EPYC 9755, Intel Xeon).", "search for low forms with the learned potential PET-MAD and D3(BJ), 10 runs (92 to 97 atoms): 848 to 3,156 s each on 16 vCPUs (AMD EPYC, Intel Xeon).", "search for low forms with the learned potential PET-MAD and D3(BJ), 2 runs (92 to 97 atoms): 1,340 to 1,864 s each on 32 vCPUs (AMD EPYC, Intel Xeon).", "rev-vdW-DF2 single point in our DFT code, with a search for lower electronic states, 5 runs (92 to 97 atoms): 72 to 159 s each on 16 vCPUs (AMD EPYC, AMD EPYC 9755, Intel Xeon, Intel Xeon 6975P-C).", "RPBE single point in our DFT code, with a search for lower electronic states, 5 runs (92 to 97 atoms): 41 to 106 s each on 16 vCPUs (AMD EPYC, AMD EPYC 9755, Intel Xeon 6975P-C).", "HSE06-D3(BJ) single point in our DFT code, with a search for lower electronic states, 2 runs (97 atoms): 20 to 21 s each on one H100.", "ωB97M-V single point in our DFT code, with a search for lower electronic states, 2 runs (97 atoms): 52 to 54 s each on one H100.", "HSE06-D3(BJ) single point in our DFT code, with a search for lower electronic states, 2 runs (92 to 97 atoms): 822 to 884 s each on 16 vCPUs (AMD EPYC 9755, Intel Xeon).", "ωB97M-V single point in our DFT code, with a search for lower electronic states, 2 runs (92 to 97 atoms): 1,465 to 2,588 s each on 16 vCPUs (AMD EPYC).", "search for a molecule's low forms with the learned potential OrbMol-v2, 6 runs (2 to 5 atoms): 9 to 16 s each on 8 vCPUs (AMD EPYC, Intel Xeon).", "r²SCAN+rVV10 relaxation of a molecule in our DFT code, with the learned potential OrbMol-v2 choosing the steps, 6 runs (2 to 5 atoms): 12 to 40 s each on 16 vCPUs (AMD EPYC).", "r²SCAN+rVV10 single point of a molecule in our DFT code, with a search for lower electronic states, 6 runs (2 to 5 atoms): 32 to 85 s each on 8 vCPUs (AMD EPYC).", "rev-vdW-DF2 single point of a molecule in our DFT code, with a search for lower electronic states, 6 runs (2 to 5 atoms): 18 to 52 s each on 8 vCPUs (AMD EPYC).", "RPBE single point of a molecule in our DFT code, with a search for lower electronic states, 6 runs (2 to 5 atoms): 9 to 27 s each on 8 vCPUs (AMD EPYC).", "HSE06-D3(BJ) single point of a molecule in our DFT code, with a search for lower electronic states, 2 runs (2 atoms): 19 to 23 s each on 8 vCPUs (AMD EPYC).", "ωB97M-V single point of a molecule in our DFT code, with a search for lower electronic states, 2 runs (2 atoms): 66 to 90 s each on 8 vCPUs (AMD EPYC).", "HSE06-D3(BJ) single point in our DFT code, with a search for lower electronic states (92 atoms): 20 s on one H200.", "ωB97M-V single point in our DFT code, with a search for lower electronic states (92 atoms): 46 s on one H200.", "HSE06-D3(BJ) single point of a molecule in our DFT code, with a search for lower electronic states, 4 runs (5 atoms): 11 to 17 s each on one H200.", "ωB97M-V single point of a molecule in our DFT code, with a search for lower electronic states, 3 runs (5 atoms): 18 to 20 s each on one H200.", "ωB97M-V single point of a molecule in our DFT code, with a search for lower electronic states (5 atoms): 17 s on one H100."]}